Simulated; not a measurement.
{"formula": "Ag2CuP4O12", "space_group": "C2/c", "property": "electric field gradients and quadrupole couplings", "method": {"name": "r²SCAN+U (U = 3 eV on Cu)", "program": "dft", "known_error": "In our tests on 74 crystals, none a known magnet or with a U, 83 quadrupole couplings lay typically 10% from the measured ones, but small ones can be far off, and in four salts with nearly degenerate d orbitals Fe's Mössbauer splittings were mostly 1.6 to 3 times too large."}, "notes": ["The gradients are for atoms at rest. Vzz is the tensor's principal value of largest size. A coupling is the size of eQVzz/h, for the isotope's tabulated quadrupole moment Q (Stone, IAEA, INDC(NDS)-0833, 2021). A site's number counts its element's sites in the structure's order.", "The gradients are those of the magnetic state, whose order, uneven filling of the orbitals or slight distortion can give a site a gradient or an asymmetry that the structure's symmetry forbids. Where it makes a site's atoms differ, the largest is given. An NQR line leaves out the hyperfine field of that order, which would split it.", "The remaining notes are on the crystal's structure and ground state.", "In our tests on ten oxides and oxychlorides of divalent Cu, the gap in r²SCAN with a U missed measured ones by 0.4 eV on average, and was from 1.0 too narrow to 0.4 too wide.", "r²SCAN+U can choose the wrong magnetic order, or give one to a crystal that really has none.", "Where Cu is beyond divalent, the gap and the moments can be false: r²SCAN with a U gave both to LaCuO₃, whose films are paramagnetic metals (Wang et al., arXiv:2504.07369, 2025)."], "caution": "The crystal's structure or ground state is in some doubt; see the notes after the results.", "values": {"sites": {"Ag": {"Vzz_1e21_V_per_m2": 11.4, "asymmetry": 0.36}, "Cu": {"Vzz_1e21_V_per_m2": -19.9, "asymmetry": 0.04, "Vzz_axis": "at 86° to its shortest bond (to O)", "isotope": "63Cu", "quadrupole_coupling_size_MHz": 106, "highest_NQR_line_MHz": 53.0}, "P1": {"Vzz_1e21_V_per_m2": -7.15, "asymmetry": 0.53}, "P2": {"Vzz_1e21_V_per_m2": -7.89, "asymmetry": 0.38}, "O1": {"Vzz_1e21_V_per_m2": 13.6, "asymmetry": 0.37, "isotope": "17O", "quadrupole_coupling_size_MHz": 8.44, "highest_NQR_line_MHz": 2.47}, "O2": {"Vzz_1e21_V_per_m2": 13.7, "asymmetry": 0.34, "isotope": "17O", "quadrupole_coupling_size_MHz": 8.48, "highest_NQR_line_MHz": 2.49}, "O3": {"Vzz_1e21_V_per_m2": 8.25, "asymmetry": 0.43, "isotope": "17O", "quadrupole_coupling_size_MHz": 5.11, "highest_NQR_line_MHz": 1.48}, "O4": {"Vzz_1e21_V_per_m2": 9.59, "asymmetry": 0.27, "isotope": "17O", "quadrupole_coupling_size_MHz": 5.94, "highest_NQR_line_MHz": 1.76}, "O5": {"Vzz_1e21_V_per_m2": 9.21, "asymmetry": 0.6, "isotope": "17O", "quadrupole_coupling_size_MHz": 5.7, "highest_NQR_line_MHz": 1.61}, "O6": {"Vzz_1e21_V_per_m2": 8.21, "asymmetry": 0.07, "isotope": "17O", "quadrupole_coupling_size_MHz": 5.08, "highest_NQR_line_MHz": 1.52}, "O7": {"Vzz_1e21_V_per_m2": 14.3, "asymmetry": 0.2, "isotope": "17O", "quadrupole_coupling_size_MHz": 8.82, "highest_NQR_line_MHz": 2.63}}}, "structure": {"cell": {"a": 9.57, "b": 13.157, "c": 7.773, "beta": 95.61}, "sites": [["Ag", "8f", 0.1656, 0.1557, 0.1788], ["Cu", "4e", 0, 0.6387, 0.25], ["P", "8f", 0.1061, 0.1484, 0.6264], ["P", "8f", 0.1324, 0.4251, 0.1692], ["O", "4e", 0, 0.3762, 0.25], ["O", "4e", 0, 0.9017, 0.25], ["O", "8f", 0.0586, 0.1237, 0.4437], ["O", "8f", 0.1118, 0.4629, 0.6442], ["O", "8f", 0.1299, 0.2579, 0.6772], ["O", "8f", 0.1624, 0.3604, 0.0208], ["O", "8f", 0.2463, 0.0861, 0.6743]], "relaxed_in": "r²SCAN+U (U = 3 eV on Cu)", "starting_structure": "a calculated one from the Materials Project"}, "ground_state": {"method": "r²SCAN+U", "program": "dft", "energy_above_hull_meV_per_atom": 0, "magnetic_order": "ferromagnetic", "kind_of_order_is_decided_in_this_method": false}, "notes_on_the_results": {"notes": ["By Löwdin's projections, Cu's d orbitals hold 9.20 electrons, and dxy + dx²−y² − (dxz + dyz)/2 − dz² is −0.74, with z along the axis of Vzz. These counts move charge from anions to cations, so they compare only between sites with like neighbours, and to about 0.03 electron. A positive imbalance makes Vzz more positive, but uneven p orbitals, which aren't counted, often outweigh it.", "The remaining notes are on the crystal's structure and ground state.", "The magnetic order is undecided, since the lowest states are too close to rank with confidence.", "The electrons with a U may settle in several states, and this is the lowest that a search found in this cell."]}, "run_times": {"this_property": ["r²SCAN+U single point with electric field gradients (38 atoms, 80 k-points, spin-polarised): 76 s on 16 vCPUs (AMD EPYC).", "r²SCAN+U single point (38 atoms, 80 k-points, spin-polarised): 74 s on 16 vCPUs (AMD EPYC).", "Together these used 40 vCPU-minutes."]}}